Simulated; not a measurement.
{"formula": "CaCuO2", "space_group": "Cmcm", "property": "effective masses", "method": {"name": "r²SCAN without spin–orbit coupling or phonons, as the bare bands' conductivity masses, averaged over each edge's carriers at 300 K", "program": "The DFT code and BoltzTraP2 26.3.1", "known_error": "We have no test on magnets, whose masses depend strongly on the functional."}, "notes": ["A carrier's mass is the harmonic mean over directions.", "The distance to the next band is the least at one k-point, among the states within 0.1 eV of the edge.", "The masses are averaged over magnetic domains.", "The moments are held in their order, which a real crystal may have lost at 300 K. Another order, even of nearly the same energy, can halve or double a heavy mass.", "Values are capped at 50 mₑ. A heavier mass is only rough, and the interpolation's noise can make it far too light.", "The remaining notes are on the crystal's structure and ground state.", "r²SCAN can choose the wrong magnetic order, or give one to a crystal that really has none."], "caution": "Some of these results are doubtful; see the notes after them.", "values": {"electron_mass_mₑ": 2.5, "electron_masses_by_direction_mₑ": {"along c": 0.93, "along b": 11, "along a": "over 50"}, "electron_density_of_states_mass_mₑ": 8.5, "effective_density_of_conduction_states_at_300_K_per_cm3": 6.3e+20, "distance_to_the_next_conduction_band_of_its_spin_eV": 0.0, "hole_mass_mₑ": 0.88, "hole_masses_by_direction_mₑ": {"along c": 0.32, "along b": 3.3, "along a": 41}, "hole_density_of_states_mass_mₑ": 3.2, "effective_density_of_valence_states_at_300_K_per_cm3": 1.4e+20, "distance_to_the_next_valence_band_of_its_spin_eV": 0.19}, "structure": {"cell": {"a": 3.304, "b": 15.786, "c": 3.823}, "sites": [["Ca", "4c", 0, 0.1718, 0.25], ["Cu", "4c", 0, 0.4374, 0.25], ["O", "4c", 0, 0.3168, 0.25], ["O", "4c", 0, 0.5591, 0.25]], "relaxed_in": "r²SCAN", "starting_structure": "a calculated one from the Alexandria database"}, "ground_state": {"method": "r²SCAN", "program": "dft", "energy_above_hull_meV_per_atom": 19, "magnetic_order": "antiferromagnetic"}, "notes_on_the_results": {"notes": ["Electrons: 0.93 mₑ along c, 11.0 along b and 85 along a, with a harmonic mean of 2.54. Their density-of-states mass, with all bands and valleys, is 8.53 mₑ. At the edge's own wavevector, the next band of its spin lies 0.17 eV higher. Among the states within 0.1 eV of the edge, that vertical distance falls to zero.", "The gap of these bands, 1.23 eV, is well under HSE06's, 3.52, but HSE06 can overstate the gaps of such compounds, so either may be the nearer.", "The magnetic cell is twice as large as the crystal's primitive cell. That folds the bands, so the next band can be the same one, brought from another wavevector.", "The remaining notes are on the crystal's structure and ground state.", "Another structure of this formula, one from the Materials Project in space group P4/mmm, lies 11 meV per atom below the crystal.", "Without a U, the gap in r²SCAN of a compound with moments on an open d shell can be several times too narrow."]}, "run_times": {"this_property": ["r²SCAN single point with band energies, 6 runs (16 atoms, 216 k-points, spin-polarised): from 16 s (bands at 1 k-point) to 54 s (bands at 320 k-points) on 16 vCPUs (AMD EPYC), summing to 3.6 min.", "BoltzTraP2, band interpolation and Boltzmann transport (16 atoms, 8 bands, 675 irreducible k-points): 15 s on 4 vCPUs (Intel Xeon).", "Together these used 59 vCPU-minutes."]}}